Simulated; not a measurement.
{"material": "amorphous Si₈₆C₁₄ at 2.431 g/cm³", "family": "covalent amorphous films", "design": {"base": "Si", "second": "C", "second_percent": 14, "third": null, "third_percent": 0, "fourth": null, "fourth_percent": 0, "packing": 102}, "nominal_atomic_percent": {"C": 14.0, "Si": 86.0}, "method": "One cell of this glass, which learned potentials quenched from the melt and DFT then relaxed. One cell's values scatter about the glass's. Springs hindered gas molecules from forming while it was hot, and where there is Si they also hinder any O from bonding to C or H. The density is an input. So fast a quench leaves far more dangling bonds than a real film has, and the composition may really crystallise or unmix. VASP then calculated the cells in r²SCAN+rVV10 at one k-point, without spin. A learned potential proposes how the ions follow a strain or a field, and directions in which it slides are pinned. That can leave one cell's modulus a fifth too high. The moduli are Voigt's averages, an upper bound. Neighbours are counted within 0.4 Å of the sum of their covalent radii but not across four-membered rings, and their means are over the atoms other than hydrogen. The mean bond length averages each kind of bond's median, and leaves out bonds to hydrogen. The formation energy is from the elements' crystals and molecules, with no correction. The electrons' responses are plain r²SCAN's. The spectrum is of independent electrons on a finer mesh, with the empty bands raised by HSE06's shift. The index is at 633 nm, from ε∞ in a finite field, with that spectrum's dispersion.", "check_against_measurements": {"summary": "Against measurements on deposited films, at their measured densities, this method's mean error, and its root-mean-square error in a change, were: Young's modulus 15% high and 31% (9 cases, and 4 with no value); index 31% high and 76% (10 cases, and 7 with no value); dielectric constant κ 4% low and 23% (13 cases, and 1 with no value). Over amorphous materials of all sorts, they were 1% high and 2% for 50 bond lengths, and 1% high and 13% for 53 coordination numbers. The index did no better than predicting no change. No formation energy or thermal conductivity was compared.", "properties": {"Young's modulus": {"bar": "missed, with an error in a change of 31%, against a bar of 22% and 143% for predicting no change", "least_change_taken_as_resolved": "37%"}, "dielectric constant κ": {"bar": "missed, with an error in a change of 23%, against a bar of 15% and 40% for predicting no change", "least_change_taken_as_resolved": "27%"}, "mean bond length": {"bar": "missed, with an error in a change of 2.7% among films, against a bar of 2% and 22% for predicting no change", "least_change_taken_as_resolved": "4%"}, "mean coordination number": {"bar": "missed, with an error in a change of 13% (15% among films), against a bar of 10% and 69% for predicting no change", "least_change_taken_as_resolved": "17%"}}, "failed": {"refractive index": "an error in a change of 76%, against a bar of 3.5% and 18% for predicting no change"}}, "atoms_in_the_cell": {"C": 14, "Si": 86}, "density_g_per_cm3": 2.431, "youngs_modulus_gpa": 134.358, "mean_coordination": 3.92, "mean_bond_length_angstrom": 2.242, "formation_energy_ev_per_atom": 0.297, "pressure_gpa": -1.989, "bulk_modulus_gpa": 82.158, "shear_modulus_gpa": 54.731, "hse06_gap_between_levels_at_gamma_ev": 0.466, "failures": ["It gave no response to a field. Its gap in r²SCAN is under 0.25 eV, which is too narrow for a finite field."], "structure_from_the_learned_potential": {"cubic_cell_side_angstrom": 12.084, "positions_angstrom": {"C": [[11.349, 8.307, 4.822], [12.045, 10.833, 5.192], [2.391, 11.694, 4.022], [3.799, 7.825, 10.638], [2.375, 8.954, 5.683], [1.251, 8.865, 3.069], [2.667, 4.968, 9.587], [1.258, 5.923, 4.451], [11.676, 1.44, 3.687], [3.108, 6.226, 6.831], [1.103, 3.779, 6.927], [9.309, 11.35, 4.282], [6.044, 11.829, 0.165], [5.669, 3.346, 6.023]], "Si": [[10.183, 0.097, 11.373], [2.562, 10.159, 2.885], [1.774, 10.842, 5.602], [5.004, 10.193, 8.911], [4.831, 11.991, 7.447], [8.681, 10.842, 10.022], [8.521, 7.283, 0.732], [0.508, 0.137, 10.685], [0.85, 9.92, 10.135], [10.814, 10.865, 1.472], [5.557, 5.089, 11.943], [5.849, 11.924, 5.332], [1.172, 4.083, 0.97], [8.403, 2.078, 12.016], [7.466, 4.492, 8.869], [8.787, 10.251, 5.613], [11.714, 0.978, 1.809], [1.452, 1.288, 4.06], [11.04, 9.573, 6.176], [4.77, 11.114, 1.406], [4.027, 9.01, 4.494], [4.457, 6.644, 1.422], [1.033, 7.881, 1.521], [6.423, 10.599, 10.834], [1.65, 0.541, 0.667], [12.051, 2.699, 8.086], [9.062, 2.671, 5.621], [0.612, 5.747, 2.587], [8.296, 5.499, 2.21], [3.047, 5.604, 5.033], [11.54, 8.944, 8.403], [7.335, 0.473, 1.368], [7.266, 3.8, 1.11], [1.1, 7.864, 4.633], [7.681, 7.054, 8.906], [4.204, 6.095, 9.871], [6.326, 1.191, 8.73], [1.857, 5.279, 7.899], [2.91, 2.527, 1.059], [5.52, 3.258, 7.98], [4.221, 0.056, 3.628], [11.838, 9.166, 0.058], [6.968, 6.828, 11.126], [10.856, 0.144, 4.878], [11.037, 3.504, 10.177], [2.759, 8.031, 7.223], [2.176, 2.407, 6.06], [4.504, 6.815, 3.709], [6.395, 9.562, 5.601], [4.899, 6.313, 7.511], [8.852, 2.796, 9.858], [7.962, 8.133, 4.354], [0.126, 4.662, 5.537], [10.912, 3.158, 4.211], [1.603, 5.404, 11.141], [6.484, 5.066, 6.022], [6.138, 1.315, 11.16], [11.98, 6.633, 8.287], [5.46, 8.508, 11.37], [1.656, 1.455, 9.082], [6.041, 8.41, 7.694], [5.494, 8.856, 1.575], [10.069, 6.997, 4.71], [3.002, 9.035, 9.425], [4.147, 2.314, 3.037], [10.434, 5.184, 3.06], [10.296, 7.619, 11.381], [2.727, 7.234, 0.016], [11.213, 2.946, 0.45], [11.739, 9.748, 3.604], [11.484, 5.812, 10.417], [8.688, 0.727, 8.602], [10.489, 5.838, 6.658], [8.602, 4.534, 6.874], [9.44, 8.636, 9.44], [6.837, 2.064, 5.079], [4.501, 2.968, 11.462], [6.747, 6.18, 3.99], [6.463, 2.267, 2.696], [4.004, 3.437, 5.098], [2.708, 10.551, 0.597], [10.348, 1.284, 6.967], [3.414, 3.21, 9.418], [2.549, 0.368, 7.241], [8.742, 11.068, 2.542], [7.754, 8.956, 2.179]]}}, "structure_relaxed_by_dft": {"cubic_cell_side_angstrom": 12.084, "positions_angstrom": {"C": [[11.318, 8.331, 4.83], [12.063, 10.848, 5.194], [2.396, 11.682, 4.003], [3.825, 7.809, 10.634], [2.364, 8.946, 5.666], [1.234, 8.859, 3.061], [2.665, 4.962, 9.596], [1.215, 5.903, 4.437], [11.643, 1.462, 3.734], [3.123, 6.214, 6.83], [1.104, 3.77, 6.917], [9.314, 11.369, 4.328], [6.053, 11.818, 0.178], [5.669, 3.331, 6.013]], "Si": [[10.361, 12.022, 11.41], [2.555, 10.139, 2.881], [1.783, 10.841, 5.594], [5.066, 10.228, 8.887], [4.841, 11.998, 7.386], [8.728, 10.839, 10.035], [8.548, 7.315, 0.76], [0.607, 0.119, 10.691], [0.932, 9.923, 10.12], [10.829, 10.856, 1.538], [5.507, 5.129, 11.958], [5.877, 11.883, 5.264], [1.11, 4.054, 0.95], [8.298, 2.16, 12.003], [7.485, 4.451, 8.838], [8.806, 10.384, 5.762], [11.67, 0.99, 1.859], [1.458, 1.285, 3.935], [11.035, 9.603, 6.194], [4.745, 11.091, 1.376], [4.038, 9.011, 4.478], [4.413, 6.658, 1.427], [1.003, 7.889, 1.514], [6.47, 10.582, 10.842], [1.643, 0.596, 0.747], [12.054, 2.717, 8.097], [9.052, 2.639, 5.649], [0.546, 5.749, 2.555], [8.25, 5.512, 2.198], [3.026, 5.591, 5.015], [11.562, 8.97, 8.41], [7.37, 0.473, 1.366], [7.21, 3.821, 1.11], [1.071, 7.85, 4.637], [7.7, 7.015, 8.937], [4.208, 6.092, 9.84], [6.297, 1.177, 8.747], [1.85, 5.283, 7.892], [2.902, 2.563, 1.103], [5.535, 3.235, 7.97], [4.223, 0.037, 3.581], [11.857, 9.191, 0.026], [6.998, 6.841, 11.153], [10.874, 0.155, 4.904], [11.02, 3.518, 10.154], [2.882, 8.049, 7.176], [2.175, 2.407, 6.001], [4.443, 6.819, 3.694], [6.519, 9.576, 5.646], [4.929, 6.278, 7.498], [8.854, 2.763, 9.837], [7.877, 8.064, 4.352], [0.102, 4.656, 5.542], [10.868, 3.169, 4.241], [1.598, 5.403, 11.156], [6.491, 5.049, 5.976], [6.121, 1.336, 11.182], [11.973, 6.643, 8.272], [5.485, 8.511, 11.384], [1.673, 1.459, 9.064], [6.054, 8.385, 7.686], [5.485, 8.856, 1.582], [10.013, 7.038, 4.752], [3.068, 9.038, 9.4], [4.191, 2.316, 3.031], [10.369, 5.219, 3.107], [10.314, 7.622, 11.408], [2.701, 7.256, 0.017], [11.136, 2.865, 0.432], [11.748, 9.756, 3.621], [11.491, 5.821, 10.403], [8.661, 0.702, 8.574], [10.488, 5.852, 6.667], [8.606, 4.537, 6.85], [9.466, 8.62, 9.447], [6.839, 2.037, 5.082], [4.465, 2.973, 11.475], [6.667, 6.129, 3.939], [6.498, 2.263, 2.698], [4.0, 3.436, 5.081], [2.659, 10.586, 0.586], [10.378, 1.276, 6.993], [3.416, 3.205, 9.405], [2.552, 0.375, 7.208], [8.735, 11.094, 2.59], [7.753, 8.986, 2.204]]}}, "run_times": ["melt and quenches on learned NEPs in LAMMPS, and an anneal on PET-MAD-S 1.6, 6 runs (100 atoms): 2,074 to 4,431 s each on 4 vCPUs (AMD EPYC, Intel Xeon).", "r²SCAN+rVV10 relaxation in VASP, 6 runs (100 atoms): 226 to 818 s each on 16 vCPUs (AMD EPYC, Intel Xeon).", "r²SCAN response to a field in VASP, with no result: 65 s on 16 vCPUs (AMD EPYC).", "r²SCAN+rVV10 elastic constants in VASP, 6 runs (100 atoms): 571 to 1,199 s each on 16 vCPUs (AMD EPYC, Intel Xeon).", "HSE06 levels in VASP, 4 runs (100 atoms): 91 to 153 s each on 16 vCPUs (AMD EPYC, Intel Xeon).", "r²SCAN optical spectrum in VASP, 4 runs (100 atoms): 408 to 530 s each on 16 vCPUs (AMD EPYC, Intel Xeon).", "r²SCAN response to a field in VASP, 3 runs (100 atoms): 971 to 2,398 s each on 16 vCPUs (AMD EPYC, Intel Xeon).", "r²SCAN+rVV10 force constants in VASP, 3 runs (100 atoms): 416 to 582 s each on 16 vCPUs (AMD EPYC, Intel Xeon)."]}